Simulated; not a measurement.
{"formula": "CoIrCl6", "space_group": "P1", "property": "Mössbauer parameters", "of": {"nucleus": "193Ir"}, "method": {"name": "r²SCAN+rVV10", "program": "dft", "known_error": "These runs use the DFT code's usual PAW data, as the ground state did."}, "notes": ["The hyperfine field rests on the calculated magnetic order, leaves out its orbital and dipolar parts, which can be as large, and isn't given as a value. It has hardly been tested at this nucleus, and may be several times off.", "Spin–orbit coupling is left out, which can move the gradients at and beside Ir. In our tests it moved some heavy elements' by next to nothing, and Bi's in Bi₂Se₃ by over half.", "The gradients are those of the magnetic state, whose order, uneven filling of the orbitals or slight distortion can give a site a gradient or an asymmetry that the structure's symmetry forbids.", "The gradient at Ir depends on how its open d shell is filled, which spin–orbit coupling, left out here, can change. In our tests on four salts of Fe with nearly degenerate d orbitals, the splittings were mostly 1.6 to 3 times too large.", "The remaining notes are on the crystal's structure and ground state.", "The magnetic orders were compared without spin–orbit coupling, which is strong on Ir, and can change which is lowest.", "r²SCAN+U+rVV10 can choose the wrong magnetic order, or give one to a crystal that really has none.", "With a U, an order of the d orbitals can distort a crystal far more than it really does."], "caution": "The crystal's structure or ground state is in some doubt; see the notes after the results.", "structure": {"cell": {"a": 5.969, "b": 6.014, "c": 6.053, "alpha": 60.24, "beta": 70.38, "gamma": 80.52}, "sites": [["Co", "1a", 0, 0, 0], ["Ir", "1a", 0.9998, 0.6659, 0.6653], ["Cl", "1a", 0.2348, 0.6745, 0.8991], ["Cl", "1a", 0.2369, 0.3444, 0.5969], ["Cl", "1a", 0.2387, 0.9739, 0.2672], ["Cl", "1a", 0.7602, 0.3461, 0.0543], ["Cl", "1a", 0.7638, 0.6771, 0.4241], ["Cl", "1a", 0.7644, 0.9793, 0.7512]], "relaxed_in": "r²SCAN+U+rVV10 (U = 2.3 eV on Co)", "starting_structure": "a calculated one from the Open Quantum Materials Database"}, "values": {"sites": {"Ir": {"isomer_shift_mm_per_s": -1.2, "quadrupole_splitting_mm_per_s": 0.76, "Vzz_1e21_V_per_m2": 4.7, "asymmetry": 0.56, "Vzz_axis": "at 51° to its shortest bond (to Cl)", "contact_hyperfine_field_T": null}}}, "ground_state": {"method": "r²SCAN+U+rVV10", "program": "dft", "energy_above_hull_meV_per_atom": 0, "magnetic_order": "ferrimagnetic"}, "notes_on_the_results": {"notes": ["The parameters are for atoms at rest. Velocities are for the γ ray of 73 keV. They are calculated without the U, on the structure and in the magnetic order that r²SCAN+U+rVV10 gave. The splitting has the sign of eQVzz, for the ground level's tabulated quadrupole moment Q of +751 mb (Stone, IAEA, INDC(NDS)-0833, 2021).", "At Ir the calculation gives a contact hyperfine field of +11.4 T, counted as positive along the crystal's net spin moment.", "By Löwdin's projections in the DFT code, Ir's d orbitals hold 7.47 electrons, and dxy + dx²−y² − (dxz + dyz)/2 − dz² is +0.05, with z along the axis of Vzz. These counts move charge from anions to cations, so they compare only between sites with like neighbours, and to about 0.03 electron. A positive imbalance makes Vzz more positive, but uneven p orbitals, which aren't counted, often outweigh it.", "The isomer shift is against Ir metal, from the density at the nucleus by a straight line that is fitted to the measured shifts of 7 sites. So few sites make the known error itself unsure, and five of them are complex ions, which we calculated in salts of our own choice.", "The remaining notes are on the crystal's structure and ground state.", "The crystal's structure is within 0.1 Å of space group C2.", "The crystal's relaxation began in space group C2 with 8 atoms in the primitive cell, and didn't keep that symmetry.", "The electrons with a U may settle in several states, and this is the lowest that a search found in this cell.", "The crystal comes out as a metal with its U, which suits insulators: a U favours moments, and an order of charges or orbitals that would open a gap can be missed."]}, "run_times": {"this_property": ["r²SCAN+rVV10 single point with electric field gradients (8 atoms, 2,520 k-points, spin-polarised): 6.5 min on 16 vCPUs (Intel Xeon).", "r²SCAN+rVV10 single point with electric field gradients on a coarser k-mesh as a check (8 atoms, 1,188 k-points, spin-polarised): 5.9 min on 16 vCPUs (Intel Xeon).", "r²SCAN+rVV10 single point (8 atoms, 4×4×4 k-mesh, spin-polarised): 4.1 min on 4 vCPUs (Intel Xeon).", "r²SCAN+rVV10 single point, 2 runs (8 atoms, 560 k-points, spin-polarised): 2.8 to 3.0 min each on 16 vCPUs (Intel Xeon).", "Together these used 5.1 vCPU-hours."]}}